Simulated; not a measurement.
{"formula": "Zr5Ge3", "space_group": "P6_3/mcm", "property": "relaxed structure and ground state", "method": {"name": "r²SCAN", "program": "VASP 6.6.1", "in_general": "The crystal is relaxed with density functional theory in VASP, a plane-wave PAW code, using r²SCAN, a meta-GGA functional, with spin. DFT starts from a learned potential's guess (PET-MAD or PET-OMat) where that lies near the starting structure, and from the starting structure too where the guess goes far. A few collinear magnetic orders are tried wherever a moment survives, and the relaxation keeps the starting symmetry unless such an order lowers it. All this is at 0 K, for perfectly ordered crystals, without zero-point energy, spin–orbit coupling, a Hubbard U or long-range dispersion forces. VASP gives the energies, forces and stresses, and our own optimiser moves the atoms and the cell, with the stress corrected for the finite cutoff."}, "values": {"volume_Å3_per_atom": 19.87, "density_g_per_cm3": 7.04, "formation_energy_eV_per_atom": -0.878, "cohesive_energy_eV_per_atom": 5.88, "band_gap_eV": 0.0, "magnetic_order": "none"}, "structure": {"cell": {"a": 8.086, "c": 5.614}, "sites": [["Zr", "4d", "1/3", "2/3", 0], ["Zr", "6g", 0.2542, 0, 0.25], ["Ge", "6g", 0.6126, 0, 0.25]], "relaxed_in": "r²SCAN", "starting_structure": "a calculated one from the Materials Project", "before_relaxation": {"space_group": "P6_3/mcm", "cell": {"a": 8.077, "c": 5.62}, "sites": [["Zr", "4d", "1/3", "2/3", 0], ["Zr", "6g", 0.2541, 0, 0.25], ["Ge", "6g", 0.6119, 0, 0.25]]}}, "notes_on_the_results": {"notes": ["Relaxed Zr₅Ge₃: space group P6_3/mcm, 16 atoms in the primitive cell, 19.87 Å³ per atom, 7.04 g/cm³", "Neighbours: Zr1 has 8 Zr (2 at 2.81 and 6 at 3.37 Å) and 6 Ge at 2.87 Å. Zr2 has 5 Ge (2 at 2.76, 1 at 2.90 and 2 at 3.01 Å) and 10 Zr (4 at 3.37, 4 at 3.48 and 2 at 3.56 Å). Ge has 9 Zr at 2.76 to 3.01 Å. The shortest Ge–Ge distance is 3.35 Å.", "Formation energy: −0.878 eV per atom, from ω-Zr (space group P6/mmm, lower in r²SCAN than its usual form) and Ge (space group Fd-3m).", "Cohesive energy: 5.88 eV per atom, from free atoms. The elements' own are Zr 5.68, Ge 3.87. These all leave out spin–orbit coupling, which usually lowers a free atom's energy more than a bound one's, and so would probably lower the crystal's cohesive energy by up to about 0.11 eV per atom.", "Magnetism: no moments. No lower state came from starting with parallel spins.", "Band gap (r²SCAN): none, so it is a metal. The density of states at the Fermi level, averaged over about 0.1 eV, is 0.44 per eV per atom."]}, "run_times": {"this_calculation": ["VASP, r²SCAN single point, 3 runs (16 atoms, light settings): from 6.0 min (96 k-points) to 18 min (96 k-points, spin-polarised) on 4 vCPUs (AMD EPYC), summing to 31 min.", "VASP, r²SCAN single point (16 atoms, 175 k-points): 4.6 min on 16 vCPUs (AMD EPYC).", "The learned potential PET-OMat, finite-difference Hessian to precondition DFT's relaxation, 2 runs (16 atoms): 7 to 9 s each on 4 vCPUs (Intel Xeon).", "VASP, r²SCAN relaxation, 2 runs (16 atoms, 3 steps): 5.7 min (96 k-points) and 10 min (175 k-points) on 16 vCPUs.", "VASP, r²SCAN single point with band energies (16 atoms, 175 k-points, bands at 68 k-points): 8.2 min on 16 vCPUs (Intel Xeon).", "Together these used 9.8 vCPU-hours."]}}